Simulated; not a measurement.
{"formula": "SrCaZn3", "space_group": "Cmcm", "property": "relaxed structure and formation energy", "method": {"name": "r²SCAN", "program": "dft", "known_error": "On alloys and other crystals with few anions or none in our tests, it missed measured formation enthalpies by 0.05 eV per atom and volumes by 1.5% on average. Its competing phases and elements may have used any of our builds. Put on one zero, their energies agreed within 0.13 meV per atom in nine of ten, but about one magnetic run in fifty ended in another state."}, "notes": ["The hull is built from a list of measured and predicted phases of these elements, in the same method. Most of those were relaxed by a learned potential and then loosely by DFT, which in a few left the potential's cell as it was.", "The states at the Fermi level are averaged over about 0.1 eV.", "A label such as Zn1 counts that element's sites, in the structure's order.", "The formation energy is relative to fcc Sr (ferromagnetic in r²SCAN, unlike the real metal; the moments lower that metal by about 8 meV per Sr atom), fcc Ca and hcp Zn.", "Our list of phases has no other structure of this formula, so none was compared."], "values": {"formation_energy_eV_per_atom": -0.246, "energy_above_hull_meV_per_atom": 25, "cohesive_energy_eV_per_atom": 1.9, "band_gap_eV": 0.0, "states_at_fermi_level_per_eV_per_atom": 0.73, "unenhanced_sommerfeld_coefficient_mJ_per_K2_per_mol_of_atoms": 1.72, "density_g_per_cm3": 4.22, "volume_Å3_per_atom": 25.5, "magnetic_order": "none", "dimensions_of_bonding": 3, "is_polar": false, "nearest_neighbours_Å": {"Zn–Zn": 2.6, "Ca–Zn": 3.1, "Sr–Zn": 3.34}, "neighbours": {"Sr": "12 Zn at 3.34 to 3.39 Å", "Ca": "7 Zn (2 at 3.10, 4 at 3.23 and 1 at 3.31 Å) and 4 Ca at 3.88 Å", "Zn1": "3 Zn at 2.60 Å, 2 Ca at 3.10 Å and 4 Sr at 3.36 Å", "Zn2": "3 Zn at 2.60 Å and 6 Sr (4 at 3.34 and 2 at 3.35 Å)", "Zn3": "2 Zn at 2.60 Å (119° apart), 5 Ca (4 at 3.23 and 1 at 3.31 Å) and 2 Sr at 3.39 Å"}, "lowest_mixture_of_other_formulas": [{"formula": "CaZn2", "space_group": "Imma", "share_of_atoms": 0.6, "formation_energy_eV_per_atom": -0.318, "structure_is_from": "the Materials Project"}, {"formula": "SrZn", "space_group": "Pnma", "share_of_atoms": 0.4, "formation_energy_eV_per_atom": -0.201, "structure_is_from": "the Materials Project"}], "energy_above_that_mixture_meV_per_atom": 25}, "structure": {"cell": {"a": 4.232, "b": 26.843, "c": 4.489}, "sites": [["Sr", "4c", 0, 0.072, 0.25], ["Ca", "4c", 0, 0.794, 0.25], ["Zn", "4c", 0, 0.3786, 0.25], ["Zn", "4c", 0, 0.4755, 0.25], ["Zn", "4c", 0, 0.6705, 0.25]], "relaxed_in": "r²SCAN", "before_relaxation": {"source": "a calculated one from the Alexandria database", "space_group": "Cmcm", "cell": {"a": 4.14, "b": 27.423, "c": 4.563}, "sites": [["Sr", "4c", 0, 0.0726, 0.25], ["Ca", "4c", 0, 0.7931, 0.25], ["Zn", "4c", 0, 0.3786, 0.25], ["Zn", "4c", 0, 0.4757, 0.25], ["Zn", "4c", 0, 0.6725, 0.25]]}}, "notes_on_the_results": {"notes": ["DFT reaches this structure both by itself and after a learned potential has taken the relaxation's first steps. No distortion of lower symmetry was looked for, except any that an order of spins or orbitals brings, so the crystal may be unstable against one.", "The relaxed crystal is itself among the listed phases, one from Alexandria.", "No lower state came from starting with parallel spins."]}, "run_times": {"relaxation_and_ground_state": ["The learned potential PET-MAD, first guess at the structure, which DFT may not use (10 atoms): 11 s on 4 vCPUs (AMD EPYC).", "r²SCAN single point, 5 runs (10 atoms): from 13 s (120 k-points, light settings) to 39 s (48 k-points, spin-polarised) on 4 vCPUs (AMD EPYC), summing to 2.3 min.", "r²SCAN single point (10 atoms, 495 k-points): 13 s on 16 vCPUs (AMD EPYC).", "r²SCAN relaxation, 2 runs (10 atoms, 6 steps): 11 s (144 k-points) and 22 s (495 k-points) on 16 vCPUs (AMD EPYC).", "r²SCAN relaxation (10 atoms, 80 k-points, 4 steps): 16 s on 4 vCPUs (AMD EPYC).", "r²SCAN single point with band energies (10 atoms, 243 k-points, bands at 177 k-points): 12 s on 16 vCPUs (AMD EPYC).", "Together these used 26 vCPU-minutes."]}}